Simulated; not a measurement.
{"formula": "CuPN2", "space_group": "I-42d", "property": "spin–orbit splittings at the band edges", "method": {"name": "r²SCAN with spin–orbit coupling", "program": "dft", "known_error": "In our tests on 11 semiconductors with no atom heavier than tellurium, r²SCAN's split-off energies were typically 5% under the measured ones (in Carrier and Wei, arXiv:cond-mat/0403409), while its gaps are usually too narrow, and its spin splittings have had only one test against measurement (Sakano et al., arXiv:1205.3005)."}, "notes": ["The bands, and so the gap, were made self-consistent with spin–orbit coupling, with no atom moved.", "Coordinates of k are in the reciprocal axes of the conventional cell.", "The remaining notes are on the crystal's structure and ground state.", "The gap in r²SCAN is typically 20 to 30% too narrow, by our tests."], "structure": {"cell": {"a": 4.461, "c": 7.692}, "sites": [["Cu", "4a", 0, 0, 0], ["P", "4b", 0, 0, 0.5], ["N", "8d", 0.3341, 0.25, 0.125]], "relaxed_in": "r²SCAN", "starting_structure": "a calculated one from the Materials Project"}, "values": {"r²SCAN_gap_without_the_coupling_eV": 2.13, "r²SCAN_gap_with_the_coupling_eV": 2.12, "valence_top_at": "near k = (0.66, 0, 0)", "conduction_bottom_at": "Γ", "valence_spin_splitting_meV": 4, "conduction_spin_splitting_meV": 0, "conduction_spin_splitting_coefficient_α_eV_Å": 0.08}, "ground_state": {"method": "r²SCAN", "program": "dft", "energy_above_hull_meV_per_atom": 16, "magnetic_order": "none"}, "notes_on_the_results": {"notes": ["Without the coupling, neither edge is a threefold level that lies clear of the other bands, so no split-off energy is given.", "Spins at the valence edge: the band's two branches lie 3.6 meV apart. The edge is a valley away from the k-points at which time reversal makes them meet, so it has no Rashba coefficient. Of such points the band comes nearest to the edge at the zone-boundary point k = (0.5, 0.5, 0), 55 meV lower, near which its branches part by 2αk, with α of 0.52 eV Å along [1 1 0] and next to nothing across it.", "Spins at the conduction edge: the band's two branches lie within 1 meV of each other. Near Γ they part by 2αk, with a linear coefficient α of 0.08 eV Å across [0 0 1] and next to nothing along it. The spins turn the opposite way to k as k goes round the point, in Dresselhaus's pattern. Their component along any one axis makes up at most 50% of their squared length, with each direction of k weighted by its splitting squared."]}, "run_times": {"this_property": ["r²SCAN+SOC single point with band energies (8 atoms, 5×5×5 k-mesh, with a search for the band edges): 32 s on 16 vCPUs (Intel Xeon)."]}}